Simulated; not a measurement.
{"property": "adsorption energy", "adsorbate": "Hhfac", "adsorbate_name": "hexafluoroacetylacetone (enol)", "adsorbate_formula": "C5H2F6O2", "surface": "bare RuAl(110)", "series": ["Adsorption of the β-diketones on bare RuAl(110), changing the end groups", "Adsorption of Hhfac on bare silicides and aluminides, changing the compound"], "definition": "The energy of the slab with one adsorbate, less those of the relaxed clean slab and the free adsorbate, so that a negative one means binding. It has no zero-point, thermal or spin–orbit term.", "method": "Plane-wave PAW DFT, with a dipole correction and Gaussian smearing of 0.2 eV, extrapolated to none. r²SCAN+rVV10 relaxed the slabs at a cutoff of 570 eV with a shifted 2×2 mesh, and their energies are single points with a Γ-centred 3×3 mesh. rev-vdW-DF2 and vdW-DF2 each relaxed the lowest structure and its references again, with no search of its own (so a looser form may be lower in it) and with the slab scaled to its own lattice, at 510 eV (570 for vdW-DF2). The free adsorbate is in a box, at Γ with 0.01 eV of smearing, relaxed from a conformer that the learned potential OrbMol chose. The DFT code's cutoffs are the middle of a smooth edge, and its single points have its search for lower electronic states. The slab's runs have no spin, though r²SCAN+rVV10 would lower the clean one's free energy at this smearing by 0.04 eV by making it magnetic, which is probably an artefact.", "slab": "The slab was cut from the bulk crystal, with 4 atomic layers. The lowest 2 are held at the bulk's places. Its cell has 32 Ru and 32 Al, and one adsorbate on one side, which is 1.00 per nm².", "search": "The learned potential PET-MAD with D3 and another learned potential proposed poses from 240 starts and 48 further moves. DFT took a few steps in 10 trials, and went on to relax 4. The search was for the whole molecule, and didn't look for its reactions, whose products may lie much lower. Starts were put in contact, so a barrier may lie between the gas and a structure here.", "known_errors": "Against 16 measured energies of NH₃ and small organic molecules on Cu, Ag, Au and Pt, r²SCAN+rVV10 failed our check. It missed them by 0.22 eV on average (31% of their mean), always binding too strongly, and changes between like cases by 0.22 eV (42%). The other methods' errors in the energies were 11% in rev-vdW-DF2, 34% in vdW-DF2 and 55% in RPBE (4 cases). None of those adsorbates had F. Against the RPA on its own structures, on Cu, Ru, Mo and TiN, r²SCAN+rVV10 bound molecules more strongly by 0.42 eV on average (44%, in 38 cases), and atoms and radicals by 0.45 eV (12%, in 17). rev-vdW-DF2 did so by 21% and 13%. In 70 random cases, two searches that were at least as thorough as this one differed by over 0.05 eV in five (by up to 1.2 eV, or about 50%), and in a sixth only one of them found a minimum with the molecule whole. So a lower structure is missed in a few per cent or more. In 25 cases, 1.3 to 2 times the area moved the energy by 0.02 eV on average (1%), and 0.19 at most. On ten metallic faces two more held layers moved CO's and O's energies by 0.06 eV on average (2%), and by 0.13 at most.", "adsorption_energy_eV": {"r²SCAN+rVV10": -2.52, "rev-vdW-DF2": -2.21, "vdW-DF2": -1.16}, "agreement": "The 3 functionals agree on the sign. They span 1.36 eV, or 54% of r²SCAN+rVV10's value.", "log10_of_the_desorption_rate_per_s": {"about": "Only an estimate, which takes the binding energy for the barrier. Its prefactor of 1e16 per second is assumed, and could be off by two or three powers of ten. Each 0.1 eV of error in the energy is about another, and r²SCAN+rVV10 mostly binds too strongly, so the true rate is probably higher, and may lie outside the range. A reaction may come first.", "150 °C": {"r²SCAN+rVV10": -14, "range_over_the_functionals": [-14, 2]}, "300 °C": {"r²SCAN+rVV10": -6, "range_over_the_functionals": [-6, 6]}}, "in_r²SCAN+rVV10": {"geometry": {"about": "A bond here is a distance within 0.4 Å of the sum of two covalent radii, or 0.3 Å with H.", "binding": "3 of its C are each bonded to 1 Ru of the surface; 1 of its O is bonded to 1 Al and 1 Ru of the surface.", "bonds_to_the_surface": {"adsorbate C (which had bonds to 2 C and 1 O) to surface Ru": {"ang": [2.09, 2.13], "bond_index_ICOBI": [0.56, 0.47]}, "adsorbate C (which had bonds to 2 C and 1 H) to surface Ru": {"ang": [2.18], "bond_index_ICOBI": [0.45]}, "adsorbate O (which had bonds to 1 C) to surface Al": {"ang": [1.92], "bond_index_ICOBI": [0.43]}, "adsorbate O (which had bonds to 1 C) to surface Ru": {"ang": [2.2], "bond_index_ICOBI": [0.24]}}, "height_of_its_lowest_O_over_the_outermost_Al_and_Ru_ang": 1.5, "its_most_changed_bonds_free_and_adsorbed_ang": {"C–O": [[1.233, 1.371], [1.307, 1.422]], "C–C": [[1.363, 1.443], [1.428, 1.473], [1.541, 1.514], [1.518, 1.513]], "O–H": [[1.011, 0.97]]}, "largest_move_in_the_slab_but_for_H_ang": {"Ru": 0.18}, "shortest_distance_to_its_periodic_images_ang": 4.84}, "parts_of_the_energy_eV": {"straining_the_slab": 0.25, "straining_the_adsorbate": 3.21, "between_its_periodic_images_without_the_slab": -0.01, "joining_the_two_in_those_shapes": -5.97}, "rVV10's_term_within_the_whole_eV": -0.74, "bader_charges_e": {"net_on_the_adsorbate's_atoms": -1.4, "at_its_closest_bonds_before_and_after": {"adsorbate C (which had bonds to 2 C and 1 O)": [1.0, 0.49], "adsorbate C (which had bonds to 2 C and 1 H)": [0.01, -0.13], "surface Al": [1.72, 2.05], "adsorbate O (which had bonds to 1 C)": [-1.15, -1.29]}}, "dipole_of_the_free_adsorbate_debye": 0.79, "work_function_clean_and_covered_eV": [4.82, 4.85], "d_band_centre_of_the_clean_site_from_the_fermi_level_eV": {"Ru": -0.92}, "other_relaxed_structures": [{"binding": "3 of its C are each bonded to 1 Ru of the surface; 1 of its O is bonded to 2 Al and 1 Ru of the surface.", "closest_bonds": ["adsorbate C (which had bonds to 2 C and 1 O) to surface Ru, 2.06 Å", "adsorbate C (which had bonds to 2 C and 1 O) to surface Ru, 2.12 Å"], "energy_from_the_same_zero_eV": -2.5}, {"binding": "3 of its C are each bonded to 1 Ru of the surface; 1 of its O is bonded to 1 Al and 2 Ru of the surface; 1 of its O is bonded to 1 Ru of the surface.", "closest_bonds": ["adsorbate C (which had bonds to 2 C and 1 O) to surface Ru, 2.07 Å", "adsorbate C (which had bonds to 2 C and 1 O) to surface Ru, 2.20 Å"], "energy_from_the_same_zero_eV": -2.46}, {"binding": "3 of its C are each bonded to 1 Ru of the surface; 1 of its O is bonded to 1 Al of the surface; 1 of its O is bonded to 1 Ru of the surface.", "closest_bonds": ["adsorbate C (which had bonds to 2 C and 1 O) to surface Ru, 2.09 Å", "adsorbate C (which had bonds to 2 C and 1 H) to surface Ru, 2.17 Å"], "energy_from_the_same_zero_eV": -2.44}], "structure": {"about": "In Å, from the slab's nearest atom, with z along the outward normal.", "cell_ang": [[11.907, 0.0, 0.0], [-5.954, 8.42, 0.0], [0.0, 0.0, 27.0]], "adsorbate": ["O -1.07 -0.65 1.45", "C -0.87 -1.91 1.95", "C 0.51 -2.41 2.06", "C 1.69 -1.58 2.15", "O 1.56 -0.19 2.41", "C 2.82 -2.14 3.00", "F 2.84 -3.48 3.04", "F 2.72 -1.70 4.27", "F 4.06 -1.74 2.57", "C -1.77 -2.21 3.12", "F -1.30 -1.60 4.24", "F -3.03 -1.79 2.95", "F -1.81 -3.53 3.38", "H 0.57 -3.40 2.51", "H 1.30 -0.06 3.34"], "nearest_atoms_of_the_slab": ["Al 0.00 0.00 0.00", "Ru -1.49 -2.23 -0.02", "Ru 1.49 -2.21 0.12", "Al -3.02 -0.04 -0.08", "Ru 4.44 -2.15 -0.03", "Al -0.01 -4.32 -0.12", "Al 2.93 -0.05 -0.08", "Ru -1.51 2.12 -0.10", "Al 2.94 -4.25 -0.08", "Ru -4.47 -2.13 -0.08", "Ru 1.46 2.10 -0.07", "Ru -1.51 -0.07 -2.10", "Al 5.92 -0.06 -0.05", "Al -3.00 -4.25 -0.06"]}}, "as_the_other_functionals_relaxed_it": {"rev-vdW-DF2": {"lattice_longer_by_percent": 0.5, "bond_from_its_C_to_Ru_ang": 2.1}, "vdW-DF2": {"lattice_longer_by_percent": 2.7, "bond_from_its_C_to_Ru_ang": 2.18}}, "orbital_levels_from_the_vacuum_eV": {"about": "An empty level within 1.2 eV of the vacuum is left out.", "r²SCAN+rVV10": {"free_adsorbate": {"highest_filled": -7.6, "lowest_empty": -3.84}}}, "runs_below": "They are those on the slab with its adsorbate, and any that ran out of memory. The references' had like inputs, and are left out with their warnings. The first steps were stopped after six on purpose, which the DFT code can call a failure.", "run_times": ["relaxations with a learned potential, and not DFT (79 atoms): 48 s on one shared H100.", "search for poses with the learned potential PET-MAD-S 1.6.0 and D3 (79 atoms): 587 s on 16 vCPUs (Intel Xeon).", "r²SCAN+rVV10 first steps from several poses in the DFT code, 3 runs (79 atoms): 452 to 2,061 s each on 8 vCPUs (AMD EPYC, Intel Xeon).", "r²SCAN+rVV10 relaxation, 4 runs (79 atoms): 80 to 281 s each on 8 vCPUs (AMD EPYC, Intel Xeon).", "r²SCAN+rVV10 single point, 4 runs (79 atoms): 332 to 540 s each on 8 vCPUs (AMD EPYC, Intel Xeon).", "rev-vdW-DF2 relaxation (79 atoms): 226 s on 8 vCPUs (AMD EPYC).", "rev-vdW-DF2 single point (79 atoms): 138 s on 8 vCPUs (Intel Xeon).", "vdW-DF2 relaxation (79 atoms): 310 s on 8 vCPUs (AMD EPYC).", "vdW-DF2 single point (79 atoms): 73 s on 8 vCPUs (AMD EPYC)."]}